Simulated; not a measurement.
{"formula": "Sr2GaSnN", "space_group": "P2_1/m", "property": "Mössbauer parameters", "of": {"nucleus": "119Sn"}, "method": {"name": "r²SCAN+rVV10", "program": "dft", "known_error": "In our tests its isomer shifts missed 27 measured ones by 0.12 mm/s on average, and its splittings were typically a quarter off, and too large for tin(II)."}, "notes": ["The parameters are for atoms at rest. Velocities are for the γ ray of 23.87 keV. The splitting has the sign of eQVzz, for the excited level's tabulated quadrupole moment Q of −132 mb (Stone, IAEA, INDC(NDS)-0833, 2021).", "The isomer shift is against CaSnO₃ or SnO₂, from the density at the nucleus by a straight line that is fitted to the measured shifts of 27 sites. How well it ranks similar crystals hasn't been tested.", "Spin–orbit coupling is left out, which can move the gradients at and beside Sn. In our tests it moved some heavy elements' by next to nothing, and Bi's in Bi₂Se₃ by over half."], "caution": "The crystal's structure or ground state is in some doubt; see the notes after the results.", "structure": {"cell": {"a": 7.07, "b": 4.231, "c": 8.929, "beta": 108.89}, "sites": [["Sr", "2e", 0.1923, 0.25, 0.3707], ["Sr", "2e", 0.1966, 0.25, 0.9676], ["Ga", "2e", 0.5484, 0.25, 0.7615], ["Sn", "2e", 0.6799, 0.25, 0.2998], ["N", "2e", 0.8281, 0.25, 0.8333]], "relaxed_in": "r²SCAN+rVV10", "starting_structure": "a calculated one, made by putting other elements into a structure from the Materials Project or the Crystallography Open Database and relaxing it with the learned potential PET-OMat"}, "values": {"sites": {"Sn": {"isomer_shift_mm_per_s": 1.9, "quadrupole_splitting_mm_per_s": -0.54, "Vzz_1e21_V_per_m2": 6.45, "asymmetry": 0.18, "Vzz_axis": "along b"}}}, "ground_state": {"method": "r²SCAN+rVV10", "program": "dft", "energy_above_hull_meV_per_atom": 0, "magnetic_order": "none"}, "notes_on_the_results": {"notes": ["By Löwdin's projections, Sn's valence shell holds 1.26 s and 3.08 p electrons, of which the p orbital along the axis of Vzz holds 0.88 electrons, and the two across it 1.10 each on average. These counts move charge from anions to cations, so they compare only between sites with like neighbours, and to about 0.03 electron. In our tests such counts followed large changes of a gradient, but not always those of about 10%. In a few test crystals an s electron was worth about +3.6 mm/s of shift, and a p electron −0.4.", "The remaining notes are on the crystal's structure and ground state.", "The ground state's bands, in r²SCAN+rVV10, touch or overlap only slightly, and that functional can close a real gap."]}, "run_times": {"this_property": ["r²SCAN+rVV10 single point with electric field gradients, 2 runs (10 atoms): 26 s (770 k-points) and 39 s (1,512 k-points) on 16 vCPUs (AMD EPYC).", "r²SCAN+rVV10 single point (10 atoms, 360 k-points): 20 s on 16 vCPUs (AMD EPYC).", "Together these used 23 vCPU-minutes."]}}